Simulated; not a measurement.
{"film": "amorphous In–Ga–Zn oxide (In:Ga:Zn = 3:2:1)", "defect": "a proton", "series": "Protons in whole cells of amorphous In–Ga–Zn oxides, from film to film", "method": "Plane-wave PAW DFT in our DFT code, at the one k-point (¼, ¼, ¼) and at the film's own fixed lattice. r²SCAN found the structures, with the middle of a smooth cutoff at 330 eV in the searches and then at 540 eV. HSE06, DD-PBE0 and HISS are single points at those structures, at 510 eV. DD-PBE0 has 1/ε∞ = 0.267 of exact exchange, by the film's calculated ε∞, and HISS is a double range-separated hybrid. An even number of electrons was relaxed without spin, and then tested for a lower magnetic state in r²SCAN, but not in the hybrids. \"HSE06, relaxed\" has each structure converged again in HSE06. The search alone was at the k-point (½, ½, ½). A site is named by the metals about its O in the perfect film. The proton was relaxed from three starts on every O, and from more on the lower ones, with no anneal of the film. The hydride was relaxed in holes throughout the cell, and again about the lowest. A minimum or a hop wasn't kept if its atoms that move over 0.5 Å are 20 or more, and form a chain across the cell, and so join their own images. A glass can relax for good when it's disturbed. So at low or limiting minima the defect was undone and the film relaxed, and any gain of over 0.05 eV was added back there, and at each minimum that is nearer to that film than to the first. That test can miss a gain, so a low site may still owe some of its depth to one. It can also find a gain that a form hadn't taken, which puts that form too high. At −1, H was also searched throughout the cell as a hydroxyl beside two electrons that metals trap, mostly by drawing two metals together as the O between them made way. That search was at (¼, ¼, ¼), and passed over any form whose undoing left the glass itself lower. Each such form has its own correction for images. It had no hops, so how fast it arises is unknown. The table's energies are r²SCAN single points at 540 eV on the search's structures. An O's lowest minimum may also be one that the search for hops came upon, and the low sites were searched hardest. The cell's lowest were relaxed again at 540 eV. A linear fit of ours, of the hybrids' energies to interatomic distances, then picked any further minima of charge +1 that a hybrid might put under the lowest, and up to three of those were converged too. One was passed over if it lay in another relaxed film, or if its own or a neighbour's undoing showed a gain in r²SCAN, or by that fit one of over half its depth in a hybrid. No value is the fit's. A formation energy has the Fermi level at the same method's conduction edge, with the atoms at rest, counts O from ½O₂ and H from ½H₂, and has Kumagai and Oba's correction for a charge's images, as the mean over the cell's converged structures at that charge. The level is the Fermi level at which the lowest forms that were found at the two charges tie, wherever they lie in the cell. It's counted from that edge, so one in the gap is negative. Lengths, charges and harmonic wavenumbers are r²SCAN's. In, Ga and Zn count as bonded to O within 2.65, 2.35 and 2.5 Å, and to H within 2.45, 2.2 and 2.25. A bond to O is broken or made if it passes that by 0.15 Å on both sides.", "film's_making": "The film is modelled by 8 cubic, periodic and stoichiometric cells of 174 atoms, with no surface and no hydrogen of their own. A learned potential cooled each from a melt, at 10 K/ps from 1,900 to 700 K, at no pressure. r²SCAN relaxed the cells to zero pressure, though a cube keeps a shear stress of about 1 GPa, and aged them: it put a vacancy (neutral, and +2) or a proton at each O, or a hydride beside each metal atom, relaxed, undid that and relaxed again, and kept any form that was over 0.04 eV lower with no O–O or metal–metal bond. A wider search can still find lower ones. A sputtered or ALD film isn't made so, and its structure may differ.", "known_errors": "In six cells of different compositions, r²SCAN's search for the proton went on with more starts at every O and about 70% more hops, which lowered the lowest site in one, by 0.06 eV. An anneal by a learned potential, of 32 ps at up to 900 K, then led to a deeper site in two, by 0.12 and 0.18 eV (9 and 15% of the long-range barrier), or in all six, by up to 0.5, if changes that span the cell count. None of those cells was of lowered density. Some of a site's depth in a hybrid may be a gain of the film's that r²SCAN lacks. The remaining tests were of defects at single sites in such films. Forms in five compositions were relaxed again in cells eight times as large, in r²SCAN at the lower cutoff and with no new search. Some bare vacancies then gave their electrons to the band, and fell by 0.4 to 1.5 eV (30% of r²SCAN's gap or more), so the small cell can hold forms that a film wouldn't. They were all three neutral ones whose filled level lay within 0.3 eV of the conduction edge, three of 13 from there to 0.7, and seven of nine at +1 within 0.6, but none of 13 deeper forms. With electrons kept at the defect, 39 levels moved by 0.05 eV (root mean square; 4% of that gap), and 81 formation energies by 0.06, but 20 others, in which more than five atoms move over 0.5 Å, by 0.18 (15%). At the same structures, 16 r²SCAN levels differed in VASP by 0.04 eV, and 40 formation energies by 0.07 (root mean squares; 3 and 5% of the gap). From each method's conduction edge, 29 levels lay on average 0.57 eV higher in r²SCAN than in the RPA with G₀W₀'s edge, and 0.40 higher in HSE06 (19 and 14% of G₀W₀'s gap). DD-PBE0's and HISS's differed from the RPA's by 2 and 5% of it (root mean squares), though their gaps are 17% wider. Those tests were made before the hydroxyl was searched at −1. With about twice the starts its energy stayed within 0.05 eV at 17 of 24 sites, fell at six, by up to 0.3 eV (about 25% of r²SCAN's gap), and rose at one, by 0.4. A site then also starts from the whole cell's other minima, which lowered about one in eight, by a median of 0.3 eV and up to 1.2. Others may be missed by as much. In cells eight times as large, 20 forms with two electrons trapped beside one H were relaxed again too. Five of the nine whose filled level lay over r²SCAN's conduction edge or within 0.3 eV of it gave them to the band, but none of 11 deeper ones. With their electrons kept, their levels moved by 0.05 eV (root mean square; 3% of r²SCAN's gap). With the hydroxyl, 13 r²SCAN levels differed in VASP by 0.02 eV (2% of the gap), and 11 lay on average 0.57 eV over the RPA's, HSE06's 0.36 over, DD-PBE0's 0.04 under and HISS's 0.06 over (19, 12, 1 and 2% of G₀W₀'s gap). The correction for images puts its whole charge at the H, which by a model of two point charges lowers its level by about 0.02 eV.", "lab_check": "We found no measured thermodynamic level or formation energy of this defect in an amorphous film, so those and their trends with composition are unchecked. r²SCAN and HSE06 make H a shallow donor in crystalline ZnO, In₂O₃ and β-Ga₂O₃, as H or muonium is observed to be, while DD-PBE0 and HISS put its (+1/−1) level 0.3 eV under β-Ga₂O₃'s conduction edge. In dense amorphous InGaZnO₄ each method makes the lowest H⁺ stabler than the lowest H⁻ up to the conduction edge, in all eight cells, and in HSE06 no neutral atom was stable at any of 58 sites, as measured carriers and muons imply. A hydroxyl beside two trapped electrons, which was searched after that check, is stabler than the cell's lowest H⁺ at the edge in one of them in DD-PBE0 and HISS, and in none in r²SCAN or HSE06. With no bar set, H⁻'s filled level there (at the 50 or so sites where it stood out from the valence band) was on average 27% shallower in HSE06 than a measured state that grows with H but may be OH's, and 3 to 6% deeper in HISS and DD-PBE0. Five of hydrogen's harmonic wavenumbers in crystalline ZnO and In₂O₃ were 5.3% from measured ones in r²SCAN (root mean square, with the stretches' anharmonicity taken out), which just misses our bar of 5%. HSE06's gap of amorphous InGaZnO₄ is 21% under measured ones, and DD-PBE0's and HISS's are 8 to 9% over.", "cell": {"name": "cell 6", "atoms": "In36 Ga24 Zn12 O102", "side_Å": 13.09, "film's_density_g/cm³": 6.15, "defects_per_cm³": "4e+20"}, "table_in_r²SCAN": {"columns": "the O and its metals; and at its lowest minimum, H's distances to that O and to the next in Å, the furthest move of an atom of the film in Å, and the energy. Energies are in eV, over the table's lowest.", "rows": ["72 In2Ga 0.979 2.07 0.2 0.74", "73 InGa2 1.018 1.54 0.5 0.42", "74 In4 0.992 1.68 0.5 0.51", "75 InGaZn 0.971 2.07 0.3 0.28", "76 In2Ga 0.986 1.92 0.4 0.75", "77 Ga2Zn 0.990 1.84 0.4 0.72", "78 In4 1.000 1.66 0.4 1.11", "79 In3Zn 0.981 1.93 1.1 0.74", "80 In3Zn 1.030 1.51 0.7 0.99", "81 In2Ga 0.976 2.39 0.4 1.11", "82 In2Ga 0.999 1.61 0.8 0.00", "83 In3Ga 1.014 1.61 0.8 0.86", "84 InGa2Zn 0.985 1.71 1.1 0.24", "85 In3 0.974 2.15 0.3 0.61", "86 In3Zn2 0.972 1.81 0.4 1.23", "87 In3Zn 0.977 2.23 0.5 0.50", "88 In2Ga 1.010 1.57 0.9 0.48", "89 In2Ga 1.014 1.67 0.8 0.46", "90 In4 1.073 1.41 0.8 1.31", "91 In2Ga 0.988 1.81 0.7 0.66", "92 In2Zn 0.970 2.06 0.4 0.29", "93 InGaZn 0.982 2.05 0.5 1.40", "94 In3 1.000 1.75 0.4 0.37", "95 In2GaZn 0.981 1.83 0.9 1.52", "96 In3Zn 1.035 1.49 0.6 0.95", "97 InGa2 0.970 2.58 0.9 1.18", "99 In2Ga 1.044 1.44 0.7 0.49", "100 In3Ga 0.980 2.14 0.4 1.33", "101 In2GaZn 0.979 1.96 0.8 1.62", "102 Ga3 1.040 1.48 0.9 1.16", "103 In4 0.981 2.01 0.6 0.99", "104 In2Ga 1.016 1.57 0.3 0.36", "105 Ga3 0.979 2.14 1.1 0.67", "106 In2Ga2 1.028 1.46 0.6 0.07", "107 InGa2 0.985 2.18 0.3 0.73", "108 InGa2 1.043 1.44 0.6 0.77", "109 In2Ga 1.042 1.51 0.8 0.62", "110 In2Ga 0.996 1.71 0.9 0.69", "111 In2Ga2 1.003 1.64 0.5 0.78", "112 In3 0.972 2.10 0.5 0.86", "113 Ga2Zn 0.997 1.86 0.4 1.13", "114 InGaZn 0.969 2.11 0.2 0.52", "115 In2Ga2 0.976 1.98 0.8 1.28", "116 InGaZn 0.979 1.83 1.0 0.42", "117 InGaZn 0.995 1.83 0.3 1.05", "118 GaZn3 0.989 1.69 0.7 0.49", "119 In2Ga 1.033 1.61 0.6 1.08", "120 In3 0.983 1.75 0.4 0.41", "121 InGaZn 0.978 2.23 1.1 1.08", "122 InGa2 1.030 1.44 1.5 0.70", "123 InGa2 0.974 2.07 1.0 0.42", "125 In3Zn 0.993 1.81 0.4 0.77", "126 In2Ga2 0.972 1.93 0.9 1.32", "127 InGa2Zn 1.020 1.58 0.5 0.95", "128 In2Ga 1.031 1.55 0.5 0.76", "129 InGa2 1.054 1.47 0.8 0.99", "130 In2Ga 0.973 2.19 0.2 0.53", "131 In3Zn 0.978 1.79 0.3 0.59", "132 In4 1.044 1.51 1.0 0.98", "133 In3Ga 1.001 1.72 0.9 0.89", "134 GaZn2 1.014 1.59 0.5 0.45", "135 In3Zn 0.975 2.01 0.9 0.77", "136 In3 0.977 2.25 0.4 0.43", "137 InGa2 1.003 1.73 0.7 1.08", "138 In3Zn 1.023 1.54 0.6 1.42", "139 In3Ga 0.977 2.19 0.9 0.61", "140 In2Ga 1.001 1.70 0.4 0.73", "141 InGa2 0.973 2.43 0.2 1.64", "143 InGaZn 0.979 2.06 0.2 0.60", "144 GaZn3 1.006 1.69 0.8 0.77", "145 In3 0.999 1.68 0.5 0.58", "146 In3Zn 0.970 2.28 0.9 1.16", "147 In2GaZn 0.972 2.18 0.7 0.78", "148 InGa2 1.043 1.45 0.7 0.36", "149 Ga2Zn2 0.992 1.71 0.7 0.78", "151 In3Ga 0.995 1.70 0.9 0.73", "152 In2GaZn 0.993 1.74 1.2 0.42", "153 In2Zn2 0.999 1.68 0.8 0.20", "154 InGa2 0.974 2.23 0.3 1.20", "155 InGaZn 0.983 1.93 0.3 0.70", "156 InGaZn2 0.979 1.84 0.3 1.75", "157 InGaZn 1.006 1.75 0.4 0.88", "158 InGaZn2 0.976 2.06 1.4 0.75", "159 In3Ga 1.025 1.53 1.3 0.74", "160 In3Zn 1.018 1.59 0.5 0.47", "161 In2Ga 1.017 1.65 0.3 0.90", "162 In3Zn 0.996 1.81 0.9 1.10", "163 In3Ga 0.987 1.69 0.5 1.14", "164 In2GaZn 0.974 1.94 0.8 1.38", "165 In2GaZn2 0.985 1.80 1.2 0.56", "166 In2Ga 1.023 1.50 0.5 0.86", "167 In3 0.974 2.32 0.4 0.27", "168 InGa2 0.988 1.85 0.7 0.20", "169 In2Ga 1.004 1.66 0.7 0.26", "170 In2Ga 1.005 1.63 0.5 0.46", "171 In2GaZn 0.978 2.05 0.8 0.78", "172 InGa2 0.983 1.87 0.6 1.08", "173 In2Ga2 0.981 1.82 0.8 1.72"], "mean_eV": 0.79, "standard_deviation_eV": 0.38, "mean_by_metals_eV": {"In3": "0.50 at 7 sites", "In2Ga": "0.63 at 19 sites", "InGaZn": "0.77 at 9 sites", "InGa2": "0.83 at 13 sites", "In3Zn": "0.86 at 11 sites", "In3Ga": "0.90 at 7 sites", "In4": "0.98 at 5 sites", "In2Ga2": "1.03 at 5 sites", "In2GaZn": "1.08 at 6 sites"}}, "O_on_which_no_minimum_was_kept": {"In4": 1, "In3Zn": 1, "Ga3": 1, "InGaZn": 1}, "cell's_gap_eV": {"r²SCAN": 1.32, "HSE06": 2.42, "DD-PBE0": 3.28, "HISS": 3.38, "HSE06, relaxed": 2.48}, "lowest_at_charge_+1": [{"site": "O 82 (In2Ga)", "its_metals_in_the_perfect_film_(and_how_many_O_each_has)": "Ga at 1.82 Å (4 O), In at 2.07 Å (5 O), In at 2.27 Å (5 O)", "hydrogen_is": "a hydroxyl", "hydrogen": [{"nearest_O_Å": 0.999, "next_O_Å": 1.61, "between_those_O_Å": 2.59, "nearest_O's_metals": "Ga at 1.84 Å (4 O), In at 2.07 Å (6 O)", "Bader_charge_e": 0.62}], "H's_wavenumbers_cm⁻¹": [3009, 1276, 878], "film's_change": {"furthest_move": "O by 0.81 Å", "move_over_0.5_Å": "3 O and 1 In", "bonds_broken": "1 In–O and 1 Zn–O", "bonds_made": "1 In–O"}, "atoms_within_3.5_Å_xyz": "H 0.00 0.00 0.00; O -0.46 -0.10 0.88; O 1.03 0.35 -1.19; Ga 0.63 0.82 2.04; O -1.57 -0.90 -1.54; Zn 0.28 -1.23 -2.13; In -2.01 -1.46 0.66; In 0.52 2.34 -1.25; O 2.33 0.33 1.47; In 2.74 -0.58 -0.40; O -1.56 2.27 -0.86; O 1.27 -2.49 -0.84; O 0.20 2.59 1.80; In -2.46 0.94 -2.19; O -0.90 -3.19 1.00", "formation_energy_eV": {"r²SCAN": -1.27, "HSE06": -1.23, "DD-PBE0": -0.88, "HISS": -1.02, "HSE06, relaxed": -1.15}}, {"site": "O 106 (In2Ga2)", "its_metals_in_the_perfect_film_(and_how_many_O_each_has)": "Ga at 1.85 Å (4 O), In at 2.16 Å (6 O), Ga at 2.19 Å (5 O), In at 2.42 Å (6 O)", "hydrogen_is": "a hydroxyl", "hydrogen": [{"nearest_O_Å": 1.027, "next_O_Å": 1.46, "between_those_O_Å": 2.49, "nearest_O's_metals": "Ga at 1.87 Å (4 O), In at 2.18 Å (6 O)", "Bader_charge_e": 0.64}], "H's_wavenumbers_cm⁻¹": [2507, 1325, 1030], "film's_change": {"furthest_move": "O by 0.60 Å", "move_over_0.5_Å": "3 O", "bonds_broken": "2 In–O and 2 Ga–O", "bonds_made": "2 In–O"}, "atoms_within_3.5_Å_xyz": "H 0.00 0.00 0.00; O -0.65 -0.76 0.24; O 0.90 1.12 -0.27; Ga -2.12 0.15 0.95; Zn 2.50 0.08 -0.41; Ga 0.15 2.09 -1.64; O -0.89 0.73 -2.43; In 0.47 -2.38 1.18; O -1.99 1.97 0.86; Ga -0.76 -1.08 -2.74; O 2.56 -1.80 0.00; O 1.04 -1.21 2.77; In 1.66 2.39 1.38; O 0.20 1.70 2.76; O 1.03 -1.52 -2.77; O -1.86 -0.21 2.80", "formation_energy_eV": {"r²SCAN": -1.21, "HSE06": -1.16, "DD-PBE0": -0.81, "HISS": -0.96, "HSE06, relaxed": -1.09}}, {"site": "O 106 (In2Ga2)", "its_metals_in_the_perfect_film_(and_how_many_O_each_has)": "Ga at 1.85 Å (4 O), In at 2.16 Å (6 O), Ga at 2.19 Å (5 O), In at 2.42 Å (6 O)", "hydrogen_is": "a hydroxyl", "hydrogen": [{"nearest_O_Å": 1.031, "next_O_Å": 1.45, "between_those_O_Å": 2.48, "nearest_O's_metals": "Ga at 1.87 Å (4 O), In at 2.18 Å (6 O)", "Bader_charge_e": 0.64}], "H's_wavenumbers_cm⁻¹": [2444, 1326, 1053], "film's_change": {"furthest_move": "O by 0.53 Å", "move_over_0.5_Å": "1 O", "bonds_broken": "1 In–O and 1 Ga–O"}, "atoms_within_3.5_Å_xyz": "H 0.00 0.00 0.00; O -0.66 -0.76 0.22; O 0.90 1.11 -0.26; Ga -2.13 0.14 0.94; Zn 2.50 0.08 -0.41; Ga 0.15 2.07 -1.64; O -0.90 0.72 -2.42; In 0.43 -2.37 1.22; O -1.99 1.96 0.86; Ga -0.80 -1.10 -2.71; O 1.04 -1.17 2.76; O 2.63 -1.81 -0.14; In 1.65 2.42 1.37; O 0.20 1.72 2.77; O 1.00 -1.48 -2.73; O -1.86 -0.21 2.80", "formation_energy_eV": {"r²SCAN": -1.16, "HSE06": -1.1, "DD-PBE0": -0.76, "HISS": -0.9, "HSE06, relaxed": -1.06}}], "lowest_H⁻_at_charge_−1,_from_173_starts": [{"hydrogen_is": "H on metal", "hydrogen": [{"nearest_O_Å": 2.689, "its_metals": "In at 2.00 Å (5 O), In at 2.02 Å (5 O)", "Bader_charge_e": -0.49}], "H's_wavenumbers_cm⁻¹": [1220, 811, 645], "film's_change": {"furthest_move": "O by 0.94 Å", "move_over_0.5_Å": "1 O", "bonds_made": "1 Ga–O"}, "atoms_within_3.5_Å_xyz": "H 0.00 0.00 0.00; In -1.16 -1.28 -1.01; In 1.67 1.05 0.48; O -2.56 0.22 -0.79; O 2.35 -1.07 0.84; O 2.10 0.77 -1.60; O 0.67 -2.46 -1.03; O 0.79 1.64 2.26; O -0.22 -0.53 -2.88; Ga 1.31 -2.55 0.68; O -1.51 -0.38 2.57; O -0.71 3.05 -0.05; In 1.94 -1.20 -2.21; O -2.16 -2.24 0.73; In -3.08 0.19 1.38; In -2.20 2.23 -1.29", "formation_energy_eV": {"r²SCAN": 0.92, "HSE06": 0.83, "DD-PBE0": 0.46, "HISS": 0.53, "HSE06, relaxed": 0.79}}, {"hydrogen_is": "H on metal", "hydrogen": [{"nearest_O_Å": 2.361, "its_metals": "In at 1.81 Å (5 O), In at 2.04 Å (5 O)", "Bader_charge_e": -0.41}], "H's_wavenumbers_cm⁻¹": [1497, 937, 694], "film's_change": {"furthest_move": "O by 1.08 Å", "move_over_0.5_Å": "2 O", "bonds_broken": "1 In–O", "bonds_made": "2 In–O"}, "atoms_within_3.5_Å_xyz": "H 0.00 0.00 0.00; In -1.70 -0.59 0.25; In 0.92 0.35 1.79; O 1.72 0.79 -1.41; O -1.35 0.77 2.04; O 2.16 -1.13 0.80; O 0.50 2.68 0.55; O -0.83 -2.55 0.78; O -0.95 -0.48 -2.61; Ga 0.85 2.41 -1.26; Zn 1.05 -2.65 0.27; O -2.69 1.02 -0.83; In 1.19 -0.70 -2.73; Zn -1.33 2.56 1.34; Ga -1.79 1.16 -2.43; O 0.38 -1.45 2.97; O 1.35 -2.56 -1.68", "formation_energy_eV": {"r²SCAN": 0.98, "HSE06": 0.75, "DD-PBE0": 0.36, "HISS": 0.31, "HSE06, relaxed": 0.72}}], "level_(+1/−1)_with_H⁻_alone_at_−1,_from_the_conduction_edge_eV": {"r²SCAN": 1.1, "HSE06": 0.99, "DD-PBE0": 0.62, "HISS": 0.66, "HSE06, relaxed": 0.93}, "methods_agree_on_its_sign": true, "lowest_hydroxyls_beside_two_trapped_electrons_at_charge_−1,_from_399_starts": [{"hydrogen_is": "a hydroxyl", "hydrogen": [{"nearest_O_Å": 0.991, "next_O_Å": 1.77, "between_those_O_Å": 2.75, "nearest_O's_metals": "Ga at 1.87 Å (4 O), In at 2.14 Å (5 O)", "Bader_charge_e": 0.61}], "trapped_electrons": {"of_the_highest_filled_level": "In with 4 O has 18% (and gains 0.56 e), In with 5 O has 16% (and gains 0.46 e)", "closest_of_those_metals": "In–In at 2.93 Å, against 3.29 in the perfect film"}, "H's_wavenumbers_cm⁻¹": [3185, 1218, 865], "film's_change": {"furthest_move": "O by 0.88 Å", "move_over_0.5_Å": "4 O and 1 In", "bonds_broken": "2 In–O", "bonds_made": "1 In–O and 1 Zn–O"}, "atoms_within_3.5_Å_xyz": "H 0.00 0.00 0.00; O 0.57 -0.78 0.21; O -1.00 1.31 -0.64; Ga 1.77 -0.16 1.51; O 1.27 1.59 1.51; In -0.74 -2.46 0.01; O -2.21 -1.19 0.91; Zn -0.50 2.36 1.34; In -1.07 0.00 -2.55; In 1.63 1.03 -2.06; O -0.30 -2.06 -2.05; In -2.94 0.77 0.05; O -2.35 1.79 1.77; O -2.94 -0.60 -1.71; Zn -0.80 3.02 -1.51", "formation_energy_eV": {"r²SCAN": 0.35, "HSE06": 0.12, "DD-PBE0": -0.22, "HISS": 0.0, "HSE06, relaxed": 0.05}, "notes": ["Here, in r²SCAN, the highest filled level lies over the conduction edge or within 0.3 eV of it, so in a larger cell the band may take its electrons.", "Converging it again in HSE06 moved an atom by 0.7 Å, to another structure, whose energy is the one given."]}], "that_level_with_the_lower_of_H⁻_and_a_hydroxyl_beside_two_trapped_electrons_eV": {"r²SCAN": 0.81, "HSE06": 0.67, "DD-PBE0": 0.33, "HISS": 0.51, "HSE06, relaxed": 0.6}, "methods_agree_on_that_one's_sign": true, "note_on_it": "In r²SCAN it rests on a shallow trap, whose electrons the band may take in a larger cell.", "notes": ["The defect was undone at 47 minima of charge +1, and the film gained under 0.05 eV at each."], "run_times": ["rough r²SCAN relaxations of a search, in our DFT code, 185 runs (174 to 175 atoms): 149 to 3,006 s each on 4 vCPUs (AMD EPYC, Intel Xeon).", "r²SCAN single points at the search's sites, with the search for lower states, in our DFT code, 5 runs (175 atoms): 411 to 3,748 s each on 8 vCPUs (AMD EPYC, Intel Xeon).", "r²SCAN relaxation and single point, in our DFT code, 10 runs (174 to 175 atoms): 177 to 430 s each on 8 vCPUs (AMD EPYC, Intel Xeon).", "single points in HSE06, DD-PBE0, HISS, with the search for lower states, in our DFT code, 13 runs (175 atoms): 40 to 71 s each on one H100.", "HSE06 relaxation and single point, in our DFT code, 8 runs (175 atoms): 23 to 51 s each on one H100.", "single points in HSE06, DD-PBE0, HISS, with the search for lower states, in our DFT code (174 atoms): 38 s on one H200.", "HSE06 relaxation and single point, in our DFT code (174 atoms): 22 s on one H200.", "rough r²SCAN relaxations of a search, in our DFT code (174 atoms): 59 s on 8 vCPUs (AMD EPYC).", "single points in r²SCAN, HSE06, DD-PBE0, HISS, with the search for lower states, in our DFT code (174 atoms): 124 s on one H200.", "single points in HSE06, with the search for lower states, in our DFT code (174 atoms): 36 s on one H200.", "the whole cell's rough r²SCAN force constants, by finite differences, in our DFT code, 13 runs (175 atoms): 6,851 to 17,027 s each on 4 vCPUs (AMD EPYC, Intel Xeon).", "single points in HSE06, DD-PBE0, HISS, with the search for lower states, in our DFT code, 6 runs (175 atoms): 691 to 1,011 s each on 16 vCPUs (AMD EPYC).", "HSE06 relaxation and single point, in our DFT code (175 atoms): 756 s on 16 vCPUs (AMD EPYC).", "r²SCAN saddle search and single point, in our DFT code, 10 runs (175 atoms): 239 to 527 s each on 8 vCPUs (AMD EPYC, Intel Xeon).", "HSE06 saddle search and single point, in our DFT code, 6 runs (175 atoms): 30 to 52 s each on one H100.", "HSE06 saddle search and single point, in our DFT code, 3 runs (175 atoms): 769 to 2,142 s each on 16 vCPUs (AMD EPYC, Intel Xeon).", "the whole cell's rough r²SCAN force constants, by finite differences, in our DFT code, 3 runs (175 atoms): 146 to 220 s each on one H100.", "the molecule H₂ in each method, in our DFT code (2 atoms): 179 s on 8 vCPUs (AMD EPYC).", "r²SCAN force constants by finite differences, in our DFT code, 9 runs (175 atoms): 347 to 1,073 s each on 8 vCPUs (AMD EPYC, Intel Xeon)."]}